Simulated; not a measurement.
{"formula": "NaPr(SeO4)2", "space_group": "P-1", "property": "point defect", "of": {"defect": "Pr on Na's site"}, "method": {"name": "r²SCAN supercell at one k-point, searched from several starting structures in PBEsol, corrected for its size, and set against HSE06's band edges, with the 4f electrons of Pr held in the core, as many as Pr³⁺ has", "program": "VASP 6.6.1, with our DFT code for the band edges and the permittivity, and pydefect 0.10.1 for the correction", "known_error": "This sort of defect wasn't checked systematically, but donors' levels deeper than 0.1 eV were 0.4 eV from measured ones on average, and anion vacancies' 0.6 eV; any level at which the 4f shell of Pr gains or loses an electron is missing, and so is any charge that needs one; formation energies were 0.5 eV off for Schottky and Frenkel pairs, nearly all in halides, and a like calculation of neutral oxygen vacancies was 0.8 eV off."}, "notes": ["Charges from +2 to −4 were calculated, in a supercell of 72 atoms whose images lie 9.7 Å apart. There, at one mean-value k-point, away from Γ, VASP relaxed 27 defect structures with PBEsol, and then, with r²SCAN, the best at each charge that the defect held. A relaxation stops, often at its first step in the second functional, once it is predicted to gain under 4 meV more in the first or 8 meV in the second, and that gain is counted. One that runs out of steps may have up to 50 meV left. The size correction (after Kumagai and Oba) uses a static permittivity of 6.9 to 9.5 by axis.", "Only the nearest neighbours are listed, so longer bonds may be left out.", "The remaining notes are on the crystal's structure and ground state.", "Pr is calculated as trivalent, with its 4f electrons held in the core, so their moment and levels are left out. Its PAW file is pslibrary's, regenerated with an added f projector that was set by agreement with VASP.", "Pr's filled 4f level can really lie above the anions' bands, and narrow the gap greatly.", "The gap in r²SCAN is usually too narrow, unless a real 4f level lies inside it."], "caution": "Some of these results are doubtful; see the notes after them.", "values": {"stable_charges": null, "transition_levels": null, "formation_energy_with_fermi_level_at_valence_band_top_eV": null, "formation_energy_with_fermi_level_in_mid_gap_eV": null}, "structure": {"cell": {"a": 6.611, "b": 7.158, "c": 7.382, "alpha": 80.85, "beta": 82.91, "gamma": 89.58}, "sites": [["Na", "2i", 0.0723, 0.1915, 0.2171], ["Pr", "2i", 0.3566, 0.694, 0.3009], ["Se", "2i", 0.1339, 0.3146, 0.7162], ["Se", "2i", 0.4274, 0.7856, 0.7883], ["O", "2i", 0.0058, 0.8534, 0.3381], ["O", "2i", 0.0327, 0.5161, 0.2613], ["O", "2i", 0.2575, 0.2443, 0.8932], ["O", "2i", 0.2725, 0.7972, 0.9784], ["O", "2i", 0.2859, 0.7865, 0.6201], ["O", "2i", 0.3213, 0.3871, 0.5481], ["O", "2i", 0.4096, 0.0356, 0.2593], ["O", "2i", 0.4358, 0.4052, 0.1812]], "relaxed_in": "r²SCAN", "starting_structure": "a calculated one from the Materials Project"}, "ground_state": {"method": "r²SCAN", "program": "our DFT code", "energy_above_hull_meV_per_atom": 0, "magnetic_order_without_4f_moments": "none"}, "notes_on_the_results": {"notes": ["The band edges are HSE06's, by our DFT code, 5.8 eV apart. Aligned by the mean electrostatic potential, HSE06's valence-band top lies 0.84 eV below r²SCAN's, and its conduction-band bottom 0.49 eV above r²SCAN's, whose gap is 4.45 eV with the supercell's settings. The 4f electrons of Pr are held in the core, so any band edge, level or trapping that they would bring is left out. Unless it is said below, a deep level stays put while those edges move, so its depth changes by that edge's shift.", "The defect's levels aren't settled, since at a charge of −3 and −4 the whole cell rearranged. Started from the same rearrangement, the perfect supercell gains nothing that matters in PBEsol, so the rearrangement is the defect's own, and reaches too far for this cell.", "The study goes on without counting those runs of the defect, so none of the numbers below is settled. That leaves no calculated state at a charge of −3 and −4, though one there may be stable. It may lie far lower, so any formation energy below may be far too high, and any charge beyond those that were calculated is a guess. As the Fermi level rises through the gap, the defect's charge goes from +2 to 0, then −2. (+2/0) lies 2.99 eV above the valence-band top and 2.79 eV below the conduction-band bottom. It takes more than one electron at once (negative U), and there the charge +1 lies 0.71 eV higher. (0/−2) lies 3.77 eV above the valence-band top and 2.01 eV below the conduction-band bottom. It takes more than one electron at once (negative U), and there the charge −1 lies 0.31 eV higher.", "At a charge of +2, it has 8 O at 2.40 to 2.77 Å, where Na had 7 O at 2.41 to 2.84 Å. At a charge of 0, it has 7 O at 2.34 to 2.64 Å, where Na had 7 O at 2.41 to 2.84 Å, and one O atom has moved 1.4 Å off its site. At a charge of −2, it has 7 O at 2.21 to 2.74 Å, where Na had 7 O at 2.41 to 2.84 Å, and one O atom has moved 1.5 Å off its site.", "Formation energy, not settled: 1.27 eV with the Fermi level in mid-gap (−4.52 eV at the valence-band top and −2.54 eV at the conduction-band bottom), with chemical potentials, counted from the elements at 0 K, of −8.76 eV for Pr and −3.23 eV for Na, in equilibrium with solid Na₂SeO₄ from the Materials Project, solid Pr₂(SeO₃)₃ from the Materials Project and solid Pr₂O₂(SeO₄) (structure by analogy). By these energies the crystal can't form from O₂ at 1000 K and 1 bar (−1.10 eV for O), so the growth that needs the least of that gas is taken, whether or not it is the best. Under the conditions that favour it least, it costs 0.85 eV more. Where the energy is below zero, the defect would form until it had moved the Fermi level. The competing phases have Pr only as trivalent, so a real phase with another valence could raise the defect's least cost.", "At a charge of −2 the defect can capture a hole from the valence-band top, which frees 3.47 eV. Its luminescence isn't settled, since its levels aren't, so these numbers are only for information. The atoms then move, by 6.2 amu^½ Å in mass-weighted distance, and give 1.52 eV to phonons, so the emission peaks at 1.95 eV. Of that relaxation, 0.38 eV is the correction for the cell's size, mostly for the ions' polarisation beyond it. The motion and its forces are only those within the cell. By the forces that set off that motion, the phonons' mean energy is 37 meV, and so the Huang–Rhys factor is 41. That makes the band 0.56 eV wide at half its height in the cold, and 0.71 eV at 300 K. The two states' parabolas cross 0.63 eV up, which is the classical barrier to capture without light. Any error in HSE06's gap passes into these energies. This capture is at the level (−1/−2), 3.47 eV above the valence-band top and 2.31 eV below the conduction-band bottom. That isn't among the levels above, since the state at a charge of −1 misses being stable by 0.31 eV where it comes nearest. In that state, with one unpaired electron and 90% of the atoms' spin on two O and one Se, it has 7 O at 2.33 to 2.69 Å, where Na had 7 O at 2.41 to 2.84 Å, and one O atom has moved 1.5 Å off its site.", "At a charge of −2, −3 and −4 at least one starting structure didn't settle, or rearranged the whole cell, and is left out.", "These further numbers aren't settled. States at a charge of −3 and −4 aren't counted, since the whole cell rearranged. If they are counted, then by r²SCAN's own states, at +2, +1, 0, −1, −2, −3 and −4, (−2/−4) lies 1.33 eV below the conduction-band bottom, and the uncounted state at a charge of −3 misses being stable by 0.44 eV."]}, "run_times": {"this_property": ["Our DFT code, r²SCAN single point (24 atoms, 36 k-points): 24 s on 4 vCPUs (AMD EPYC).", "Our DFT code, HSE06 single point (24 atoms, 16 k-points): 1.8 min on 16 vCPUs (AMD EPYC).", "Our DFT code, r²SCAN single point with band energies (24 atoms, 60 k-points, bands at 4 k-points): 10 s on 16 vCPUs (AMD EPYC).", "Our DFT code, r²SCAN DFPT Γ-point phonons, permittivity and Born charges with their ground state (24 atoms, 36 k-points, 4×4×4 k-mesh for the field's response in a reduced basis): 30 min on 16 vCPUs (AMD EPYC).", "pydefect, finite-size charge corrections, 30 runs: 2 to 3 s each on 4 vCPUs (AMD EPYC), summing to 74 s.", "Its runs, timed or not, include those on the perfect crystal, and any on an element, but not those behind its hull of competing phases."]}}